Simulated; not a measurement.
{"fragment": "CH3C(C)CH3", "formula": "C4H6", "face": "D0₂₃-ZrAl₃(110)", "about": "Part of a network of reactions for the thermal atomic layer deposition of ZrAl3 on itself. The slab was cut from the crystal at rev-vdW-DF2's lattice (a = 4.007, c = 17.296 Å), and is 8.6 Å thick, with its lowest 57% of atoms held and Al outermost. In rev-vdW-DF2 it had the lowest surface energy of 26 endings of 5 low-index faces that aren't polar, each in its smallest cell, at chemical potentials midway between those of the film's equilibria with its two neighbouring solids. In rev-vdW-DF2's tests of this slab with Cl, CO and an adatom, a finer k-mesh than the energies' moved an energy of adsorption by up to 0.03 eV (1.9%), a wider cell (where the site was the same) by 0.01 eV (0.7%), and more held layers by 0.05 eV (3.6%), where the percentages are of those energies' mean size. The film is taken to be this form of the crystal, though it may grow in another, or be amorphous.", "method": "Plane-wave PAW DFT. rev-vdW-DF2 made the structures and vibrations, from starts that learned potentials proposed, and r²SCAN+rVV10, optB88-vdW and RPBE are single points on those structures. optB88-vdW is close kin to rev-vdW-DF2, so their agreement shows little, and RPBE has no dispersion, so it binds large fragments too weakly. A star marks what is adsorbed. Each fragment is alone in its cell on a clean face, where a film that grows is crowded and rough. Energies are electronic, with no zero-point energy unless they say so. The slab is Al66Zr18, with its lowest 48 atoms held, in a cell of 1.47 nm² by 25 Å, with a dipole correction. Its k-mesh is 2×2 shifted for structures and 3×3 shifted for energies, which are extrapolated from a Gaussian smearing of 0.2 eV. Each energy had a search for lower electronic states. rev-vdW-DF2's also tested for a magnet, and the other methods have spin only where it found one. Free molecules and solids were relaxed in rev-vdW-DF2 too, in cells and meshes of their own, and each method has one cutoff for them and the slab. Atoms count as bonded within 1.22 times the sum of their covalent radii plus 0.1 Å, and hollows of different stacking aren't told apart. Wavenumbers are with the slab held still, so by the reduced mass the stretch of a bond to one of its atoms is too low, by up to about half where that atom is much the lighter.", "search": "The learned potential PET-MAD relaxed 112 starts, which were made by docking it at random sites. It then tried 64 changes to the lowest. Another learned potential relaxed 144 more starts. DFT relaxed 4 of the proposed structures.", "known_errors": ["Against 9 binding energies of H, O and small molecules on Ru, Rh and Ir, derived from measurements, the mean absolute error was 0.33 eV (29% of the mean size) in rev-vdW-DF2, 0.49 (43%) in r²SCAN+rVV10, 0.33 (29%) in optB88-vdW and 0.29 (25%) in RPBE. In rev-vdW-DF2, all of them were too strong. RPBE's error is mostly that of NH₃ and two alkanes, which it binds too weakly or not at all. In rev-vdW-DF2, 7 differences between them of over 0.2 eV (0.61 on average) were 25% off, and 100% had the right sign. So rev-vdW-DF2 missed our pass mark (0.2 eV and 25%, with differences under 50% off and 85% right in sign). Trends between faces are barely tested. No measured case had a halogen, a precursor or a large ligand, or was on Mo or a compound.", "A random 75 early fragments were searched again, about three times as hard and from another seed. In rev-vdW-DF2 that found a state over 0.1 eV lower (3% of a mean formation energy) in 6 of them, by at most 0.8 eV. The larger ones among them had had about 50 to 65 starts on PET-MAD, where later ones have 112."], "formation_energy_eV": {"reaction": "4 CH4(g) → CH3C(C)CH3* + 5 H2(g)", "rev-vdW-DF2": 3.32, "r²SCAN+rVV10": 3.78, "optB88-vdW": 3.22, "RPBE": 4.57, "range": "1.35 eV, 36% of their mean size (0.56 eV without RPBE)", "signs": "agree"}, "in_rev-vdW-DF2": {"bonded": "C to 2 Al and 1 Zr", "bonds_to_the_slab_Å": {"C1–Al(s)": [1.97, 1.97], "C1–Zr(s)": [2.56]}, "own_bonds_Å": {"C1–C2": 1.38, "C2–C3": 1.51, "C2–C7": 1.51}, "bader_charge_e": -1.54, "bader_charges_e": {"C1": -1.52, "C2": -0.03, "C3": -0.0, "C7": -0.0}, "work_function_eV": {"clean": 4.21, "with_it": 3.95}, "d_band_centre_of_the_bonded_atoms_when_clean_eV": 1.24, "largest_move_of_a_slab_atom_Å": 0.22, "wavenumbers_cm-1": "71 88 126 193 197 238 298 314 418 452 655 816 887 925 1025 1045 1167 1333 1344 1395 1398 1413 1419 1480 2900 2903 2952 2954 2988 2989", "poses_and_their_eV_above_it_on_the_structures_mesh": [["C to 2 Al and 1 Zr", 0.0], ["C to 2 Al and 1 Zr", 0.08], ["C to 2 Al", 0.19], ["C to 2 Al and 1 Zr; C to 1 Al", 0.2]], "structure_Å": "C1 0.00 0.00 0.67; C2 -0.60 0.59 1.77; C3 -1.75 -0.05 2.51; H4 -2.48 0.70 2.87; H5 -1.35 -0.55 3.41; H6 -2.27 -0.80 1.91; C7 0.01 1.75 2.51; H8 -0.74 2.46 2.87; H9 0.76 2.29 1.91; H10 0.52 1.36 3.41; Zr(s) -1.09 1.07 -1.39; Al(s) 1.66 0.60 -0.20; Al(s) -0.58 -1.67 -0.20"}, "run_times": ["a search for a fragment's poses with the learned potential PET-MAD (94 atoms): 560 s on 16 vCPUs (Intel Xeon).", "relaxations with a learned potential, and not DFT (94 atoms): 33 s on one shared H100.", "rev-vdW-DF2 relaxation of a slab, 5 runs (84 to 94 atoms): 34 to 362 s each on 16 vCPUs (AMD EPYC, Intel Xeon).", "rev-vdW-DF2 single point on a slab, with a search for lower electronic states, 3 runs (84 to 94 atoms): 63 to 374 s each on 16 vCPUs (AMD EPYC, Intel Xeon).", "r²SCAN+rVV10 single point on a slab, with a search for lower electronic states, 2 runs (84 to 94 atoms): 99 to 101 s each on 16 vCPUs (AMD EPYC).", "optB88-vdW single point on a slab, with a search for lower electronic states, 2 runs (84 to 94 atoms): 56 to 95 s each on 16 vCPUs (AMD EPYC, Intel Xeon).", "RPBE single point on a slab, with a search for lower electronic states, 2 runs (84 to 94 atoms): 31 to 47 s each on 16 vCPUs (AMD EPYC).", "rev-vdW-DF2 force constants of an adsorbate by finite differences in the DFT code, 2 runs (94 atoms): 454 to 856 s each on 16 vCPUs (AMD EPYC, Intel Xeon)."]}